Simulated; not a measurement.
{"formula": "Rb2SrYbAs2", "space_group": "P-4m2", "property": "electric field gradients and quadrupole couplings", "method": {"name": "r²SCAN+rVV10", "program": "dft", "known_error": "In our tests on 74 crystals, 83 quadrupole couplings of various elements lay typically 10% from the measured ones, and within 25% four times in five, though small ones can be far off."}, "notes": ["The gradients are for atoms at rest. Vzz is the tensor's principal value of largest size. A coupling is the size of eQVzz/h, for the isotope's tabulated quadrupole moment Q (Stone, IAEA, INDC(NDS)-0833, 2021).", "Spin–orbit coupling is left out, which can move the gradients at and beside Yb. In our tests it moved some heavy elements' by next to nothing, and Bi's in Bi₂Se₃ by over half.", "The remaining notes are on the crystal's structure and ground state.", "r²SCAN binds trivalent Yb too weakly, by about 0.6 eV for each Yb atom beyond its usual error, and divalent YbCl₂ by 0.4, in our tests against measurement.", "r²SCAN puts ytterbium's filled 4f states too high, so the real gap may be much wider than r²SCAN's.", "With spin–orbit coupling a gap in r²SCAN+rVV10 is usually too narrow, so it needn't be nearer the real one than the gap without."], "values": {"sites": {"Rb": {"Vzz_1e21_V_per_m2": -1.95, "asymmetry": 0.03, "isotope": "87Rb", "quadrupole_coupling_size_MHz": 6.3, "highest_NQR_line_MHz": 3.15}, "Sr": {"Vzz_1e21_V_per_m2": 4.21, "asymmetry": 0.0, "isotope": "87Sr", "quadrupole_coupling_size_MHz": 31.1, "highest_NQR_line_MHz": 5.18}, "Yb": {"Vzz_1e21_V_per_m2": null}, "As": {"Vzz_1e21_V_per_m2": -5.12, "asymmetry": 0.3, "Vzz_axis": "at right angles to c", "isotope": "75As", "quadrupole_coupling_size_MHz": 38.5, "highest_NQR_line_MHz": 19.5}}}, "structure": {"cell": {"a": 5.232, "c": 7.964}, "sites": [["Rb", "2g", 0, 0.5, 0.377], ["Sr", "1a", 0, 0, 0], ["Yb", "1b", 0.5, 0.5, 0], ["As", "2g", 0, 0.5, 0.8103]], "relaxed_in": "r²SCAN+rVV10", "starting_structure": "a calculated one from the Open Quantum Materials Database"}, "ground_state": {"method": "r²SCAN+rVV10", "program": "dft", "energy_above_hull_meV_per_atom": 53, "magnetic_order": "none"}, "notes_on_the_results": {"notes": ["In 10²¹ V/m², Vzz comes out as +10.5 (asymmetry 0.00) at Yb. That isn't given as a value, since the f shell may be partly filled, and this calculation can't be relied on for which of its orbitals are filled.", "By Löwdin's projections, As's p orbital along the axis of Vzz holds 1.44 electrons, and the two across it 1.41 each on average. These counts move charge from anions to cations, so they compare only between sites with like neighbours, and to about 0.03 electron. In our tests an imbalance of under 0.2 electron followed the gradient poorly.", "The remaining notes are on the crystal's structure and ground state.", "Spin–orbit coupling takes the ground state's density of states at the Fermi level from 0.00 to 2.72 per eV per atom."]}, "run_times": {"this_property": ["r²SCAN+rVV10 single point with electric field gradients (6 atoms, 245 k-points): 36 s on 4 vCPUs (Intel Xeon).", "r²SCAN+rVV10 single point (6 atoms, 245 k-points): 34 s on 4 vCPUs (Intel Xeon).", "Together these used 4.7 vCPU-minutes."]}}